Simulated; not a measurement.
{"formula": "CdNpTiO6", "space_group": "P-31c", "property": "refractive index and optical absorption", "method": {"name": "r²SCAN by independent particles, moved to HSE06's gap, without excitons, local fields, phonons or spin–orbit coupling", "program": "dft", "known_error": "We have no test on magnets, and in our tests on 54 other crystals with direct gaps over 1.2 eV, it missed the refractive index measured below the gap by 3% on average."}, "notes": ["In a magnet one shift for all transitions is crude, and those within an ion's own shell, which colour many such crystals, are missing. With Np, spin–orbit coupling could lower the edge by anything from almost nothing to about 1.2 eV, and no value from this spectrum is corrected for that. If p, d or f levels of Np form a band edge, spin–orbit coupling mixes them, which can brighten a weak or forbidden transition, though not one that parity forbids, and can shrink the spread between polarisations. r²SCAN misplaces the f levels of Np, so the transitions from or to them are unreliable.", "Spin–orbit coupling, which is left out, splits a partly filled f shell, and may change the gap and this spectrum markedly.", "The onsets share the error of HSE06's gap. We have no test on such magnets, and in our tests on four magnetic dioxides of actinides HSE06 missed the measured gap by 0.3 eV on average.", "The remaining notes are on the crystal's structure and ground state.", "A partly filled 5f shell has several states in r²SCAN, and a calculation can end in one that is up to 0.1 eV per atom above the lowest, with another gap and another ranking of the magnetic orders.", "The ground state's moments on neptunium are the spins alone, without the orbital moments that spin–orbit coupling brings. The real moments on neptunium, and their order, may be quite different, or they may vanish.", "r²SCAN puts the filled 5f levels of neptunium too high and the empty ones too low, so the real gap may be much wider than r²SCAN's, as it was by 1.5 to 2 eV in our tests of three dioxides.", "r²SCAN can choose the wrong magnetic order, or give one to a crystal that really has none."], "caution": "The crystal's structure or ground state is in some doubt; see the notes after the results.", "structure": {"cell": {"a": 5.372, "c": 9.375}, "sites": [["Cd", "2b", 0, 0, 0], ["Np", "2c", "1/3", "2/3", 0.25], ["Ti", "2d", "2/3", "1/3", 0.25], ["O", "12i", 0.0128, 0.3679, 0.6386]], "relaxed_in": "r²SCAN", "starting_structure": "a calculated one from the Alexandria database"}, "values": {"refractive_index_at_long_wavelengths": 2.21, "electronic_permittivity": 4.87, "refractive_index_at_589_nm": 2.28, "refractive_index_at_589_nm_by_polarisation": {"across c": 2.37, "along c": 2.08}, "birefringence_at_long_wavelengths": 0.265, "birefringence_at_589_nm": 0.298, "abbe_number": 22, "onset_of_direct_absorption_at_1_per_μm_eV": 3.78, "onset_above_band_gap_eV": 0.32, "onset_of_direct_absorption_at_10_per_μm_eV": 4.49, "direct_absorption_at_589_nm_per_μm": 0, "efficiency_of_an_ideal_solar_cell_0.5_μm_thick_by_direct_absorption_percent": 0.4}, "ground_state": {"method": "r²SCAN", "program": "dft", "energy_above_hull_meV_per_atom": 37, "magnetic_order": "ferromagnetic", "kind_of_order_is_decided_in_this_method": false}, "notes_on_the_results": {"notes": ["Every transition is moved up by 1.66 eV, which makes the least direct gap 3.46 eV, as in HSE06. That is also its band gap.", "The transition across r²SCAN's least direct gap, at Γ, is forbidden or nearly so: its Kane energy 2|p|²/m is under 0.01 eV. The first transition at that point whose mean Kane energy is 1 eV or more lies 2.11 eV higher.", "Direct absorption that is under 1 per μm, but can still matter in a thick piece, begins at the least direct gap of 3.46 eV.", "Some polarisation reaches 1 per μm at 3.58 eV, and at 3.80 eV all of them do, a spread of 0.21 eV. By axis, it is first reached at 3.80 eV across c and 3.58 eV along c. In between, the strongest absorption falls back to 0.36 per μm, at 3.72 eV.", "Up to 10 eV, the mean ε₂, smoothed by 0.1 eV, has peaks of 4.9 at 5.1 eV, 6.6 at 6.3 eV and 5.3 at 9.5 eV.", "The remaining notes are on the crystal's structure and ground state.", "The magnetic order is undecided, since the lowest states are too close to rank with confidence.", "The gap depends on the order: in r²SCAN and on the same k-points, another state, with opposed spins and no net moment, has a gap that is 0.07 eV wider."]}, "run_times": {"this_property": ["HSE06 single point with band energies, 2 runs (18 atoms, 48 k-points, bands at 2 k-points, spin-polarised): 2.8 to 3.5 min each on 16 vCPUs (Intel Xeon).", "PBEsol+U single point, 2 runs (18 atoms, 12 k-points, spin-polarised): 9 to 11 s each on 4 vCPUs (Intel Xeon).", "PBEsol+U search for the lowest filling of the orbitals (18 atoms, 12 k-points, spin-polarised, light settings): 1.8 min on 4 vCPUs (Intel Xeon).", "r²SCAN single point with independent-particle optics, 2 runs (18 atoms, 196 k-points, spin-polarised): 30 s (1 k-point for the optics, 60 empty bands) and 8.3 min (86 empty bands, k·p interpolation between the k-points) on 16 vCPUs (Intel Xeon).", "Together these used 4.2 vCPU-hours."]}}